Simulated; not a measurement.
{"series": "Ions by the loss of O from MoOₙ, in the gas", "what_changes": "the number of O ligands, n", "about": "These values are gathered from the members' own records, and the series may have further members that aren't given here. A pair of members is compared in the methods that have both. The methods disagree on it if two put it in opposite orders, each by more than any stated margin, and it's otherwise too close to tell if one is within that margin. Signs are counted likewise. A percentage is null where the mean size is within the margin. Agreement between methods doesn't show that they're right.", "quantities": [{"quantity": "the threshold at 0 K of dissociative attachment, with the electron on what is lost, in eV", "methods_and_checks": ["A threshold is the least energy that an electron has to bring for the parts at rest, with no barrier or resonance calculated, and a negative one means that the step gives out energy. Single points in PySCF, in a triple-zeta basis with diffuse functions (quadruple zeta for CCSD(T)), on ωB97X-D3(BJ) structures, with a shared spin–orbit shift and, unless the value is vertical, zero-point energy. A member may never have been made. Each ion has the lowest form that any start reached. Other isomers weren't searched for, and may lie lower. Thresholds of attachment aren't checked against measurements."], "members": [{"member": "e⁻ + MoO → Mo + O⁻", "ωB97M-V": 3.7, "PBE0-D3(BJ)": 3.68, "r²SCAN-D4": 3.85, "B2GP-PLYP-D3(BJ)": 4.08, "CCSD(T)": 3.94}, {"member": "e⁻ + MoO2 → MoO + O⁻", "note": "CCSD(T) is unsure, since its triples move it by 0.61 eV for this value.", "ωB97M-V": 4.78, "PBE0-D3(BJ)": 4.79, "r²SCAN-D4": 5.06, "B2GP-PLYP-D3(BJ)": 5.27, "CCSD(T)": 5.08}, {"member": "e⁻ + MoO3 → MoO2 + O⁻", "note": "ωB97M-V is 0.36 eV from CCSD(T) for this value, so the main value is unsure.", "ωB97M-V": 4.23, "PBE0-D3(BJ)": 4.34, "r²SCAN-D4": 4.59, "B2GP-PLYP-D3(BJ)": 4.75, "CCSD(T)": 4.59}], "agreement": {"margin": 0.05, "all methods": {"on_each_member's_sign": {"agree": 3, "disagree": 0}, "on_each_pair's_order": {"agree": 3, "disagree": 0}}, "PBE0-D3(BJ) against ωB97M-V": {"on_each_member's_sign": {"agree": 3, "disagree": 0}, "on_each_pair's_order": {"agree": 3, "disagree": 0}, "mean_difference": 0.0333, "mean_absolute_difference_as_percent_of_the_mean_size": 1.1, "mean_absolute_difference_in_changes_between_members_as_percent_of_their_mean_size": 12.0}, "r²SCAN-D4 against ωB97M-V": {"on_each_member's_sign": {"agree": 3, "disagree": 0}, "on_each_pair's_order": {"agree": 3, "disagree": 0}, "mean_difference": 0.263, "mean_absolute_difference_as_percent_of_the_mean_size": 6.2, "mean_absolute_difference_in_changes_between_members_as_percent_of_their_mean_size": 19.4}, "B2GP-PLYP-D3(BJ) against ωB97M-V": {"on_each_member's_sign": {"agree": 3, "disagree": 0}, "on_each_pair's_order": {"agree": 3, "disagree": 0}, "mean_difference": 0.463, "mean_absolute_difference_as_percent_of_the_mean_size": 10.9, "mean_absolute_difference_in_changes_between_members_as_percent_of_their_mean_size": 13.0}, "CCSD(T) against ωB97M-V": {"on_each_member's_sign": {"agree": 3, "disagree": 0}, "on_each_pair's_order": {"agree": 3, "disagree": 0}, "mean_difference": 0.3, "mean_absolute_difference_as_percent_of_the_mean_size": 7.1, "mean_absolute_difference_in_changes_between_members_as_percent_of_their_mean_size": 11.1}}}, {"quantity": "the threshold at 0 K of dissociative ionisation, in eV", "methods_and_checks": ["A threshold is the least energy that an electron has to bring for the parts at rest, with no barrier or resonance calculated, and a negative one means that the step gives out energy. Single points in PySCF, in a triple-zeta basis with diffuse functions (quadruple zeta for CCSD(T)), on ωB97X-D3(BJ) structures, with a shared spin–orbit shift and, unless the value is vertical, zero-point energy. A member may never have been made. Each ion has the lowest form that any start reached. Other isomers weren't searched for, and may lie lower. The check that follows covers only the members that are marked as within it. On 16 measured thresholds of dissociative ionisation (of halomethanes, three hydrides and three carbonyls), ωB97M-V is off by a mean of 0.25 eV (2.1%), which passes the limit of 3% that was set beforehand, as do its trends."], "members": [{"member": "e⁻ + MoO → Mo⁺ + O + 2 e⁻", "note": "CCSD(T) is unsure, since its triples move it by 0.78 eV for this value.", "ωB97M-V": 12.08, "PBE0-D3(BJ)": 12.24, "r²SCAN-D4": 12.81, "B2GP-PLYP-D3(BJ)": 12.43, "CCSD(T)": 12.42}, {"member": "e⁻ + MoO2 → MoO⁺ + O + 2 e⁻", "note": "The methods disagree on the spin of MoO⁺: the doublet is lower in ωB97M-V, by up to 0.10 eV. The relaxed MoO⁺ is taken as the quartet in every method. CCSD(T) is unsure, since its triples move it by 0.70 eV for this value.", "ωB97M-V": 13.79, "PBE0-D3(BJ)": 13.79, "r²SCAN-D4": 14.23, "B2GP-PLYP-D3(BJ)": 14.04, "CCSD(T)": 13.89}, {"member": "e⁻ + MoO3 → MoO2⁺ + O + 2 e⁻", "note": "In the reference determinant of B2GP-PLYP-D3(BJ), MoO2⁺ is a mixture of spins (⟨S²⟩ is 0.91, against 0.75 for a pure doublet), which makes B2GP-PLYP-D3(BJ) less sure.", "ωB97M-V": 14.33, "PBE0-D3(BJ)": 14.39, "r²SCAN-D4": 14.72, "B2GP-PLYP-D3(BJ)": 14.73, "CCSD(T)": 14.44}], "agreement": {"margin": 0.05, "all methods": {"on_each_member's_sign": {"agree": 3, "disagree": 0}, "on_each_pair's_order": {"agree": 3, "disagree": 0}}, "PBE0-D3(BJ) against ωB97M-V": {"on_each_member's_sign": {"agree": 3, "disagree": 0}, "on_each_pair's_order": {"agree": 3, "disagree": 0}, "mean_difference": 0.0733, "mean_absolute_difference_as_percent_of_the_mean_size": 0.5, "mean_absolute_difference_in_changes_between_members_as_percent_of_their_mean_size": 7.1}, "r²SCAN-D4 against ωB97M-V": {"on_each_member's_sign": {"agree": 3, "disagree": 0}, "on_each_pair's_order": {"agree": 3, "disagree": 0}, "mean_difference": 0.52, "mean_absolute_difference_as_percent_of_the_mean_size": 3.9, "mean_absolute_difference_in_changes_between_members_as_percent_of_their_mean_size": 15.1}, "B2GP-PLYP-D3(BJ) against ωB97M-V": {"on_each_member's_sign": {"agree": 3, "disagree": 0}, "on_each_pair's_order": {"agree": 3, "disagree": 0}, "mean_difference": 0.333, "mean_absolute_difference_as_percent_of_the_mean_size": 2.5, "mean_absolute_difference_in_changes_between_members_as_percent_of_their_mean_size": 6.7}, "CCSD(T) against ωB97M-V": {"on_each_member's_sign": {"agree": 3, "disagree": 0}, "on_each_pair's_order": {"agree": 3, "disagree": 0}, "mean_difference": 0.183, "mean_absolute_difference_as_percent_of_the_mean_size": 1.4, "mean_absolute_difference_in_changes_between_members_as_percent_of_their_mean_size": 10.7}}}, {"quantity": "the threshold at 0 K of dissociative attachment, with the electron on what remains, in eV", "methods_and_checks": ["A threshold is the least energy that an electron has to bring for the parts at rest, with no barrier or resonance calculated, and a negative one means that the step gives out energy. Single points in PySCF, in a triple-zeta basis with diffuse functions (quadruple zeta for CCSD(T)), on ωB97X-D3(BJ) structures, with a shared spin–orbit shift and, unless the value is vertical, zero-point energy. A member may never have been made. Each ion has the lowest form that any start reached. Other isomers weren't searched for, and may lie lower. Thresholds of attachment aren't checked against measurements."], "members": [{"member": "e⁻ + MoO → Mo⁻ + O", "ωB97M-V": 4.55, "PBE0-D3(BJ)": 4.7, "r²SCAN-D4": 5.01, "B2GP-PLYP-D3(BJ)": 4.89, "CCSD(T)": 4.63}, {"member": "e⁻ + MoO2 → MoO⁻ + O", "note": "The methods disagree on the spin of MoO⁻: the sextet is lower in PBE0-D3(BJ) and r²SCAN-D4, by up to 0.23 eV. The relaxed MoO⁻ is taken as the quartet in every method.", "ωB97M-V": 5.07, "PBE0-D3(BJ)": 5.24, "r²SCAN-D4": 5.67, "B2GP-PLYP-D3(BJ)": 5.59, "CCSD(T)": 5.24}, {"member": "e⁻ + MoO3 → MoO2⁻ + O", "note": "CCSD(T) is unsure, since its triples move it by 0.87 eV for this value.", "ωB97M-V": 3.61, "PBE0-D3(BJ)": 3.65, "r²SCAN-D4": 4.11, "B2GP-PLYP-D3(BJ)": 4.25, "CCSD(T)": 3.91}], "agreement": {"margin": 0.05, "all methods": {"on_each_member's_sign": {"agree": 3, "disagree": 0}, "on_each_pair's_order": {"agree": 3, "disagree": 0}}, "PBE0-D3(BJ) against ωB97M-V": {"on_each_member's_sign": {"agree": 3, "disagree": 0}, "on_each_pair's_order": {"agree": 3, "disagree": 0}, "mean_difference": 0.12, "mean_absolute_difference_as_percent_of_the_mean_size": 2.7, "mean_absolute_difference_in_changes_between_members_as_percent_of_their_mean_size": 8.9}, "r²SCAN-D4 against ωB97M-V": {"on_each_member's_sign": {"agree": 3, "disagree": 0}, "on_each_pair's_order": {"agree": 3, "disagree": 0}, "mean_difference": 0.52, "mean_absolute_difference_as_percent_of_the_mean_size": 11.8, "mean_absolute_difference_in_changes_between_members_as_percent_of_their_mean_size": 9.6}, "B2GP-PLYP-D3(BJ) against ωB97M-V": {"on_each_member's_sign": {"agree": 3, "disagree": 0}, "on_each_pair's_order": {"agree": 3, "disagree": 0}, "mean_difference": 0.5, "mean_absolute_difference_as_percent_of_the_mean_size": 11.3, "mean_absolute_difference_in_changes_between_members_as_percent_of_their_mean_size": 20.5}, "CCSD(T) against ωB97M-V": {"on_each_member's_sign": {"agree": 3, "disagree": 0}, "on_each_pair's_order": {"agree": 3, "disagree": 0}, "mean_difference": 0.183, "mean_absolute_difference_as_percent_of_the_mean_size": 4.2, "mean_absolute_difference_in_changes_between_members_as_percent_of_their_mean_size": 15.1}}}]}